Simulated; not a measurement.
{"formula": "CaAu4Al8Si", "space_group": "P4mm", "property": "optical response and colour of a metal", "method": {"name": "r²SCAN", "program": "dft", "known_error": "In our tests on 21 metals, its reflectance near 633 nm missed the measured one by 4 percentage points in the median, but by 19 to 28 in copper, TiN and AuAl₂, and in an earlier test by 38 in VN."}, "notes": ["The spectrum is that of independent particles, without local fields or spin–orbit coupling. The free electrons' damping isn't calculated, but taken as 0.1 eV. The transitions between bands are smeared by 0.1 eV, and their lifetimes, which would smooth peaks and dips, are left out.", "A reflectance is a flat surface's at normal incidence, and the colour is that of its mirror reflection in daylight. They and ε are means over polarisations. The film is free-standing and has that mean ε, and the sunlight is AM1.5G. The sphere is far smaller than the wavelength, and a value for a range is a mean over photon energy. The dip is the lowest clear local minimum from 390 to 750 nm, and its place is only rough.", "r²SCAN puts the filled d bands of Au too high, so any transitions from them begin too low, in a true metal by some tenths of an eV.", "The lowest plasmon is taken as the first energy at which ε₁ rises through zero with an ε₂ under 2, or under 5 if that zero is sharp. The strongest peak of energy loss can lie far higher. Over 8 eV ε₁ often grazes zero, so the plasmon can be many eV wide, and another zero could have counted. Its energy hasn't been tested against measurement."], "structure": {"cell": {"a": 4.229, "c": 14.501}, "sites": [["Ca", "1a", 0, 0, 0], ["Au", "1a", 0, 0, 0.2881], ["Au", "1a", 0, 0, 0.7046], ["Au", "1b", 0.5, 0.5, 0.4966], ["Au", "1b", 0.5, 0.5, 0.9128], ["Al", "2c", 0.5, 0, 0.1878], ["Al", "2c", 0.5, 0, 0.3927], ["Al", "2c", 0.5, 0, 0.6021], ["Al", "2c", 0.5, 0, 0.809], ["Si", "1b", 0.5, 0.5, 0.0821]], "relaxed_in": "r²SCAN", "starting_structure": "a calculated one, made by putting other elements into a structure from the Materials Project or the Crystallography Open Database and relaxing it with the learned potential PET-OMat"}, "values": {"unscreened_plasma_energy_of_free_electrons_eV": 4.74, "least_unscreened_plasma_energy_over_polarisations_eV": 3.02, "polarisation_of_plasmon_and_onset": "across c", "lowest_plasmon_eV": 15.68, "interband_onset_eV": null, "reflectance_percent": {"450 nm": 49, "550 nm": 33, "633 nm": 34, "650 nm": 40}, "permittivity_at_633_nm": {"ε1": -0.16, "ε2": 5.9}, "dip_in_reflectance": {"wavelength_nm": 600, "reflectance_percent": 28}, "interband_ε2": {"0.5 eV": 96, "0.75 eV": 62, "1 eV": 31, "1.25 eV": 16, "1.5 eV": 11, "2 eV": 5.7, "3 eV": 19, "5 eV": 6.8}, "plasmonic_quality_−ε1/ε2_at_633_nm": 0.03, "colour_CIELAB": {"L*": 65, "a*": 3, "b*": -17, "C*": 17}, "sunlight_absorbed_by_an_opaque_piece_percent": 39, "daylight_through_a_10_nm_film_percent": 45, "width_of_hyperbolic_range_eV": 0.0, "absorption_of_a_small_sphere_in_water_um2_per_um3": {"400 to 700 nm": 16, "700 to 1350 nm": 7.2}, "mean_interband_ε2_from_800_to_2500_nm": 38}, "ground_state": {"method": "r²SCAN", "program": "dft", "energy_above_hull_meV_per_atom": 13, "magnetic_order": "none"}, "notes_on_the_results": {"notes": ["The free electrons' plasma energy is 4.74 eV (5.4 across c and 3.0 along c). The plasmon is given for light polarised across c, where the crystal conducts best. That polarisation's ε₁ first rises through zero at 1.95 eV, but with an ε₂ of 5.6 that is too damped to count as a plasmon. The lowest zero that is sharp, or has little loss, is the plasmon at 15.68 eV.", "Up to 8 eV, the mean ε₂ of the transitions between bands has a local peak of 19 at 2.9 eV. For light polarised across c, the ε₂ of the transitions between bands is already over 1 at 0.3 eV, the lowest energy that is looked at, so no onset is given. A clear window, in which it stays under 1 just above the plasmon, is looked for only where the plasmon lies under 5 eV.", "At 633 nm, by axis, ε is 0.31 + 5.6i across c and −1.1 + 6.6i along c. Depending on the polarisation, it reflects 32% across c and 39% along c, a contrast of 8 points by the unrounded values.", "Between 0.5 and 5 eV, a small sphere of it in water absorbs with its most prominent peak at 1.86 eV, where its cross-section for each volume is 31 μm² per μm³ and ε is −2.2 + 5.6i for the polarisation that absorbs most. By 5 eV that cross-section has risen further, to 73. The sphere's plasmon needs ε₁ near −3.5 and a small ε₂.", "From 3.15 eV to 3.43 eV, ε₁ is negative for one polarisation and positive for another, and that is the widest of several such stretches. But to count as hyperbolic it has to be larger in size than ε₂ in both, and no such range is 0.05 eV wide. Within that stretch it comes nearest at 3.28 eV, where ε is 1.8 + 17i across c and −2.2 + 21i along c.", "The remaining notes are on the crystal's structure and ground state.", "The crystal lies 13 meV per atom above another structure of this formula, one built by analogy with a form of SmAu₄Al₈Si, in space group I4/mmm."]}, "run_times": {"this_property": ["r²SCAN single point with independent-particle optics (14 atoms, 256 k-points, 81 empty bands): 41 min on 4 vCPUs (AMD EPYC)."]}}